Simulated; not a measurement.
{"formula": "Ca4AgIn12", "space_group": "Im-3m", "property": "plasma frequency and Fermi velocity", "method": {"name": "r²SCAN", "program": "The DFT code and BoltzTraP2 26.3.1", "known_error": "In our tests on 28 metals, its plasma frequencies missed the measured ones by 13% in the median and were mostly too high, most of all in the magnets Fe and FeSn, at 1.7 and 2.6 times the measured."}, "notes": ["BoltzTraP2 interpolated the bands from 13728 irreducible k-points. The sums over the Fermi surface are at 300 K, without spin–orbit coupling. The plasma frequency is Drude's, unscreened. All electrons are taken to have one mean free path λ, which isn't calculated. Correlations that make electrons heavier are left out."], "values": {"plasma_frequency_eV": 4.84, "rms_fermi_velocity_1e5_m_per_s": 6.7, "resistivity_times_mean_free_path_1e-16_ohm_m2": 15.5}, "structure": {"cell": {"a": 9.565}, "sites": [["Ca", "8c", 0.25, 0.25, 0.25], ["Ag", "2a", 0, 0, 0], ["In", "12d", 0.25, 0, 0.5], ["In", "12e", 0.2913, 0, 0]], "relaxed_in": "r²SCAN", "starting_structure": "a calculated one from the Alexandria database"}, "ground_state": {"method": "r²SCAN", "program": "dft", "energy_above_hull_meV_per_atom": 48, "magnetic_order": "none"}, "notes_on_the_results": {"notes": ["On their own k-mesh, these sums have 0.52 states per eV and atom at the Fermi level."]}, "run_times": {"this_property": ["r²SCAN single point with band energies (17 atoms, 5×5×5 k-mesh, bands at 16 k-points): 18 s on 4 vCPUs (AMD EPYC).", "r²SCAN single point with band energies, 27 runs (17 atoms, 5×5×5 k-mesh): from 11 s (bands at 29 k-points) to 4.2 min (bands at 1,598 k-points) on 16 vCPUs, summing to 42 min.", "BoltzTraP2, band interpolation and Boltzmann transport, 7 runs (17 atoms, 8 bands): from 4 s (16 irreducible k-points) to 88 s (2,360 irreducible k-points) on 4 vCPUs (AMD EPYC), summing to 2.3 min.", "BoltzTraP2, band interpolation and Boltzmann transport, 2 runs (17 atoms, 8 bands): 8.4 min (6,391 irreducible k-points) and 37 min (13,728 irreducible k-points) on 32 vCPUs.", "Together these used 36 vCPU-hours."]}}